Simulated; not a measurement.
{"formula": "Nd4N2S3", "space_group": "C2/m", "property": "effective masses", "method": {"name": "r²SCAN without spin–orbit coupling or phonons, as the bare bands' conductivity masses, averaged over each edge's carriers at 300 K", "program": "Our DFT code and BoltzTraP2 26.3.1", "known_error": "We have no test with 4f electrons in the core, and in our tests against HSE06 with spin–orbit coupling, r²SCAN's mean masses were 8% off for the electrons of 12 semiconductors and 13% off for the holes of nine, which were mostly too light."}, "notes": ["A carrier's mass is the harmonic mean over directions.", "The distance to the next band is the least at one k-point, among the states within 0.1 eV of the edge.", "Real 4f levels, which are left out, can lie within the gap, and then take the place of a band edge.", "Coordinates of k are in the reciprocal axes of the conventional cell.", "The remaining notes are on the crystal's structure and ground state.", "Nd is calculated as trivalent, with its 4f electrons held in the core, so their moment and levels are left out. Its PAW file is pslibrary's, regenerated with an added f projector that was set by agreement with VASP.", "The gap in r²SCAN is typically 20 to 30% too narrow, by our tests."], "caution": "The crystal's structure or ground state is in some doubt; see the notes after the results.", "structure": {"cell": {"a": 13.468, "b": 3.995, "c": 10.321, "beta": 129.06}, "sites": [["Nd", "4i", 0.2456, 0, 0.3534], ["Nd", "4i", 0.4365, 0, 0.1432], ["N", "4i", 0.3534, 0, 0.6402], ["S", "2a", 0, 0, 0], ["S", "4i", 0.1686, 0, 0.7806]], "relaxed_in": "r²SCAN", "starting_structure": "a calculated one, made by putting other elements into a structure from the Materials Project or the Crystallography Open Database and relaxing it with the learned potential PET-OMat"}, "values": {"electron_mass_mₑ": 1.1, "electron_masses_by_direction_mₑ": {"along b": 0.47, "at 8° from a": 2.1, "at 8° from the normal to the ab plane": 6.5}, "electron_density_of_states_mass_mₑ": 2.0, "effective_density_of_conduction_states_at_300_K_per_cm3": 7e+19, "conduction_bottom_at": "zone-boundary point k = (1, 0, 0)", "distance_to_the_next_conduction_band_eV": 1.07, "hole_mass_mₑ": 0.9, "hole_masses_by_direction_mₑ": {"at 10° from the normal to the ab plane": 0.42, "along b": 1.3, "at 10° from a": 5.0}, "hole_density_of_states_mass_mₑ": 1.3, "effective_density_of_valence_states_at_300_K_per_cm3": 3.6e+19, "valence_top_at": "zone-boundary point k = (1, 0, −0.5)", "distance_to_the_next_valence_band_eV": 0.64}, "ground_state": {"method": "r²SCAN", "program": "our DFT code", "energy_above_hull_meV_per_atom": 0, "magnetic_order_without_4f_moments": "none"}, "notes_on_the_results": {"notes": ["The remaining notes are on the crystal's structure and ground state.", "Learned potentials relaxed some other structures of this formula and put them higher, and DFT didn't calculate them, so one may still be lower."]}, "run_times": {"this_property": ["Our DFT code, r²SCAN single point with band energies, 2 runs (9 atoms, 48 k-points): 10 s (bands at 10 k-points) and 16 s (bands at 69 k-points) on 4 vCPUs (Intel Xeon).", "Our DFT code, r²SCAN single point with band energies, 4 runs (9 atoms, 48 k-points): from 8 s to 11 s (both of those: bands at 320 k-points) on 16 vCPUs (Intel Xeon), summing to 40 s.", "BoltzTraP2, band interpolation and Boltzmann transport (9 atoms, 3 bands, 582 irreducible k-points): 28 s on 4 vCPUs (AMD EPYC).", "Together these used 14 vCPU-minutes."]}}